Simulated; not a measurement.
{"formula": "Dy2FeC4", "space_group": "Ibam", "property": "orbital make-up of the electronic states", "method": {"name": "r²SCAN, with Löwdin's projections of the states", "program": "our DFT code", "known_error": "In our tests on 61 crystals, our DFT code and VASP agreed within 0.05 eV on a centre and 1 point on a share nine times in ten, but another choice of orbitals often changes a share by 10 to 60% of itself, and typically moves a centre by 0.1 eV, or by 0.3 for an early metal's d and 0.7 for a metal's p."}, "notes": ["Our DFT code projects the states on free atoms' orbitals, made orthogonal by Löwdin's method, and our own script averages over energy, so counts and shares are approximate.", "A shell's centre is the mean energy of the middle 80% of its filled states, over all its element's atoms, and its marks are the means around their 10% and 90% points. Its count includes its share of the bonds, so a formally empty shell has one too.", "Energies are from the Fermi level, and states are counted down to −12 eV, or −17 for Dy 5d and C 2p. A shell may have gaps between its marks, so its centre is a mean and needn't be a level. Weight in a distant band can pull a mark far out, and the centre too.", "Densities of states are of both spins, and are converged to about 5%, except beside narrow peaks and in dips. Those at the Fermi level are averaged over about 0.1 eV, so beside a steep edge they take in its tail.", "The rest of the states lies in shells that aren't named, such as most elements' outer s, or in no orbital, as between the atoms. Most metals' empty p shells aren't projected on, so their neighbours' counts and shares take in part of that weight.", "The d shell of Dy is wide enough to take in part of the neighbours' states, so its weight in the filled states and at the Fermi level can be too high.", "The remaining notes are on the crystal's structure and ground state.", "Dy is calculated as trivalent, with its 4f electrons held in the core, so their moment and levels are left out. Its PAW file is pslibrary's, regenerated with an added f projector that was set by agreement with VASP."], "caution": "The crystal's structure or ground state is in some doubt; see the notes after the results.", "structure": {"cell": {"a": 7.446, "b": 9.61, "c": 5.005}, "sites": [["Dy", "8j", 0.1577, 0.3557, 0], ["Fe", "4a", 0, 0, 0.25], ["C", "8j", 0.1628, 0.6284, 0], ["C", "8j", 0.1655, 0.0778, 0]], "relaxed_in": "r²SCAN", "starting_structure": "a calculated one from the Materials Project"}, "values": {"filled_shells": {"Dy 5d": {"electrons_per_atom": 1.9, "centre_eV": -3.78, "lower_mark_eV": -10.9, "upper_mark_eV": -0.9}, "Fe 3d": {"electrons_per_atom": 6.8, "centre_eV": -2.1, "lower_mark_eV": -5.8, "upper_mark_eV": -0.7}, "C 2p": {"electrons_per_atom": 3.2, "centre_eV": -4.75, "lower_mark_eV": -9.7, "upper_mark_eV": -1.3}}, "states_at_the_fermi_level_per_eV_per_atom": 0.034, "mean_states_per_eV_per_atom_in_ranges_from_the_fermi_level": {"−1.5 to 0 eV": 0.54, "−0.3 to 0 eV": 0.13, "0 to 0.3 eV": 0.032, "0 to 1.5 eV": 0.3}, "shares_at_the_fermi_level_percent": {"Fe 3d": 40, "C 2p": 32, "Dy 5d": 25, "the rest": 4}, "states_at_the_fermi_level_per_eV_per_atom_of_its_element": {"Dy 5d": 0.03, "Fe 3d": 0.096, "C 2p": 0.019}}, "ground_state": {"method": "r²SCAN", "program": "our DFT code", "energy_above_hull_meV_per_atom": 0, "magnetic_order_without_4f_moments": "antiferromagnetic"}, "notes_on_the_results": {"notes": ["Within 1.5 eV of the Fermi level the density of states, per eV and atom and averaged over about 0.1 eV, is highest (0.86) at −1.40 eV. It stays above half of that from −2.03 to −0.48 eV, which reaches beyond those 1.5 eV. Within 1.5 eV of the Fermi level it is lowest (0.023) at +0.10 eV.", "The remaining notes are on the crystal's structure and ground state.", "DFT often gives a metal weak moments, outside its 4f shells, that the real one lacks, so this one's may not be real."]}, "run_times": {"this_property": ["Our DFT code, r²SCAN single point with density of states (28 atoms, 192 k-points, 1,176-point k-mesh for the density of states, spin-polarised): 6.3 min on 16 vCPUs (AMD EPYC)."]}}